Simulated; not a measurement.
{"material": "amorphous Si₉₀Ba₁₀ oxynitride with 71% N", "family": "silicate glasses and oxynitrides", "design": {"base": "Si", "second": "Ba", "second_percent": 10, "third": null, "third_percent": 0, "fourth": null, "fourth_percent": 0, "nitrogen": 71}, "nominal_atomic_percent": {"Ba": 4.16, "N": 41.44, "O": 16.93, "Si": 37.47}, "method": "One cell of this glass, which learned potentials quenched from the melt and DFT then relaxed. One cell's values scatter about the glass's. Springs kept the hot anions from pairing. So fast a quench leaves more disorder than a real glass has, and the composition may really crystallise or unmix. VASP then calculated the cells in r²SCAN+rVV10 at one k-point, without spin. A cell counts as relaxed if no force is over 0.15 eV/Å. A learned potential proposes how the ions follow a strain or a field, and directions in which it slides are pinned. That can leave one cell's modulus a fifth too high. The moduli are Voigt's averages, an upper bound. Neighbours are counted within 1.32 times the cation's usual distance to its three nearest anions, and their means are over the cations. The mean bond length averages each kind of bond's median. The formation energy is from the elements' crystals and molecules, whose runs had their own cutoff and k-meshes, with no correction. The electrons' responses are plain r²SCAN's. The spectrum is of independent electrons on a finer mesh, with the empty bands raised by HSE06's shift. Tauc's line is fitted where α is 30,000 to 200,000 per cm, and no gap is given where it ends well below the cells' lowest transitions. The index is at 633 nm, from ε∞ in a finite field, with that spectrum's dispersion.", "check_against_measurements": {"summary": "Against measurements on dense films and bulk glasses of oxides and oxynitrides, this method's mean error, and its root-mean-square error in a change, were: density 1% low and 5% (45 cases); Young's modulus 18% low and 21% (29 cases); index 1% high and 3% (34 cases); dielectric constant κ 3% low and 37% (76 cases); Tauc gap 13% low and 23% (31 cases, and 1 with no value). Over amorphous materials of all sorts, they were 1% high and 2% for 50 bond lengths, and 1% high and 13% for 53 coordination numbers. No formation energy or thermal conductivity was compared.", "properties": {"density": {"bar": "met", "least_change_taken_as_resolved": "12%"}, "Young's modulus": {"bar": "missed, with an error in a change of 21% (23% among films), against a bar of 11% and 64% for predicting no change", "least_change_taken_as_resolved": "26%"}, "refractive index": {"bar": "missed, with an error in a change of 4.1% among films, against a bar of 3.5% and 19% for predicting no change", "least_change_taken_as_resolved": "7%"}, "dielectric constant κ": {"bar": "missed, with an error in a change of 37% (45% among films), against a bar of 15% and 90% for predicting no change", "least_change_taken_as_resolved": "45%"}, "Tauc gap": {"bar": "missed, with an error in a change of 23%, against a bar of 9% and 39% for predicting no change", "least_change_taken_as_resolved": "26%"}, "mean bond length": {"bar": "missed, with an error in a change of 2.7% among films, against a bar of 2% and 22% for predicting no change", "least_change_taken_as_resolved": "4%"}, "mean coordination number": {"bar": "missed, with an error in a change of 13% (15% among films), against a bar of 10% and 69% for predicting no change", "least_change_taken_as_resolved": "17%"}}}, "atoms_in_the_cell": {"Ba": 4, "N": 42, "O": 17, "Si": 38}, "density_g_per_cm3": 3.256, "youngs_modulus_gpa": 170.834, "mean_coordination": 4.548, "mean_bond_length_angstrom": 1.96, "formation_energy_ev_per_atom": -1.608, "static_dielectric_constant": 8.642, "refractive_index": 1.887, "tauc_gap_ev": 5.053, "bulk_modulus_gpa": 113.177, "shear_modulus_gpa": 68.42, "electronic_dielectric_constant": 3.473, "hse06_gap_between_levels_at_gamma_ev": 4.401, "failures": [], "structure_from_the_learned_potential": {"cubic_cell_side_angstrom": 10.812, "positions_angstrom": {"Ba": [[2.443, 5.621, 3.445], [9.28, 6.831, 7.34], [1.255, 3.009, 0.651], [5.644, 10.354, 2.034]], "N": [[6.079, 6.134, 5.075], [9.215, 10.445, 3.937], [7.192, 10.419, 6.282], [10.718, 5.84, 9.908], [3.038, 10.153, 5.692], [6.959, 9.083, 9.934], [9.097, 1.106, 6.62], [9.385, 8.861, 5.903], [5.897, 5.104, 2.601], [0.976, 7.107, 1.586], [8.954, 4.113, 10.725], [0.256, 9.992, 1.91], [10.249, 2.976, 4.794], [10.791, 4.689, 2.677], [4.643, 7.666, 3.29], [4.622, 10.792, 10.338], [3.776, 5.291, 5.949], [4.037, 7.117, 7.423], [8.945, 3.78, 7.397], [2.371, 9.166, 3.419], [4.725, 7.501, 9.93], [7.285, 6.064, 9.845], [2.304, 6.171, 9.911], [6.34, 7.474, 1.239], [10.447, 7.68, 3.512], [7.29, 0.632, 8.935], [5.243, 8.837, 5.216], [4.864, 4.611, 10.173], [6.209, 4.948, 7.491], [9.656, 10.354, 10.24], [1.028, 0.76, 4.195], [2.492, 3.093, 4.489], [7.652, 7.981, 3.65], [2.805, 0.93, 8.27], [8.929, 6.396, 1.482], [3.754, 0.841, 3.33], [0.84, 2.347, 6.703], [5.083, 9.756, 7.885], [3.948, 5.814, 1.266], [4.965, 3.352, 4.48], [1.245, 5.925, 7.289], [1.677, 0.411, 10.698]], "O": [[7.125, 3.353, 9.207], [8.393, 9.057, 1.349], [3.87, 3.231, 1.936], [8.359, 3.388, 2.553], [6.306, 3.164, 0.98], [6.569, 7.645, 7.122], [1.667, 3.623, 8.902], [0.887, 8.635, 10.344], [9.595, 2.033, 9.254], [2.838, 9.339, 8.607], [10.376, 1.889, 2.388], [2.524, 7.468, 5.335], [6.631, 2.293, 6.842], [7.463, 4.052, 5.097], [3.509, 2.916, 7.018], [9.16, 7.66, 10.027], [8.179, 1.551, 0.568]], "Si": [[6.143, 4.621, 4.22], [1.252, 5.307, 8.831], [3.898, 6.031, 10.408], [6.136, 9.148, 6.608], [9.878, 3.354, 3.168], [9.222, 8.639, 4.247], [2.15, 2.462, 7.772], [6.276, 4.757, 9.218], [8.984, 5.935, 10.587], [0.928, 8.561, 2.639], [9.936, 2.595, 6.465], [5.055, 4.24, 1.225], [8.592, 9.061, 10.534], [10.393, 6.301, 2.37], [7.924, 3.131, 1.003], [7.251, 3.796, 6.701], [6.381, 7.495, 10.336], [8.869, 10.456, 5.694], [7.479, 0.974, 7.241], [6.061, 7.638, 4.316], [8.759, 3.43, 9.128], [1.049, 2.293, 4.969], [5.356, 6.208, 6.639], [10.538, 0.364, 3.096], [8.676, 0.891, 9.968], [3.024, 0.119, 9.797], [7.864, 7.634, 1.984], [2.537, 10.769, 4.108], [3.84, 2.485, 3.447], [3.717, 3.685, 5.625], [3.344, 10.447, 7.286], [4.164, 8.309, 8.558], [0.468, 10.109, 0.173], [5.156, 6.6, 2.119], [3.567, 8.56, 4.636], [0.999, 7.037, 10.68], [5.952, 10.4, 9.368], [2.69, 6.41, 6.608]]}}, "structure_relaxed_by_dft": {"cubic_cell_side_angstrom": 10.81, "positions_angstrom": {"Ba": [[2.454, 5.599, 3.448], [9.276, 6.856, 7.383], [1.21, 3.051, 0.628], [5.749, 10.409, 2.089]], "N": [[6.041, 6.127, 5.066], [9.227, 10.448, 3.945], [7.178, 10.432, 6.267], [10.718, 5.822, 9.919], [3.043, 10.144, 5.691], [6.975, 9.088, 9.924], [9.085, 1.119, 6.613], [9.357, 8.87, 5.915], [5.89, 5.109, 2.586], [0.973, 7.092, 1.589], [8.944, 4.11, 10.744], [0.256, 9.985, 1.911], [10.242, 2.966, 4.792], [10.79, 4.677, 2.683], [4.645, 7.676, 3.281], [4.627, 10.799, 10.349], [3.763, 5.257, 5.975], [4.047, 7.104, 7.415], [8.948, 3.782, 7.404], [2.369, 9.16, 3.424], [4.732, 7.507, 9.927], [7.293, 6.058, 9.842], [2.305, 6.183, 9.896], [6.347, 7.485, 1.234], [10.446, 7.681, 3.514], [7.291, 0.631, 8.92], [5.233, 8.842, 5.216], [4.865, 4.616, 10.167], [6.217, 4.954, 7.494], [9.669, 10.354, 10.219], [1.032, 0.757, 4.185], [2.491, 3.077, 4.471], [7.65, 7.981, 3.653], [2.795, 0.92, 8.285], [8.923, 6.39, 1.502], [3.771, 0.827, 3.325], [0.843, 2.35, 6.696], [5.08, 9.748, 7.894], [3.937, 5.825, 1.259], [4.966, 3.345, 4.456], [1.231, 5.935, 7.287], [1.674, 0.441, 10.728]], "O": [[7.126, 3.352, 9.213], [8.405, 9.058, 1.352], [3.844, 3.242, 1.926], [8.339, 3.363, 2.563], [6.285, 3.141, 0.996], [6.576, 7.656, 7.104], [1.684, 3.626, 8.885], [0.91, 8.642, 10.359], [9.604, 2.044, 9.26], [2.815, 9.294, 8.561], [10.371, 1.887, 2.382], [2.535, 7.441, 5.322], [6.63, 2.312, 6.83], [7.46, 4.069, 5.094], [3.514, 2.852, 6.98], [9.167, 7.647, 10.055], [8.168, 1.535, 0.562]], "Si": [[6.14, 4.62, 4.203], [1.254, 5.309, 8.827], [3.897, 6.038, 10.4], [6.129, 9.158, 6.605], [9.866, 3.341, 3.167], [9.223, 8.638, 4.257], [2.155, 2.446, 7.768], [6.278, 4.756, 9.217], [8.976, 5.927, 10.608], [0.932, 8.558, 2.638], [9.939, 2.6, 6.468], [5.042, 4.246, 1.216], [8.606, 9.067, 10.531], [10.388, 6.294, 2.379], [7.908, 3.119, 1.003], [7.262, 3.813, 6.703], [6.39, 7.501, 10.329], [8.858, 10.47, 5.691], [7.463, 0.985, 7.231], [6.061, 7.639, 4.323], [8.761, 3.442, 9.136], [1.046, 2.286, 4.96], [5.343, 6.191, 6.636], [10.544, 0.36, 3.087], [8.678, 0.889, 9.95], [3.031, 0.177, 9.837], [7.868, 7.637, 1.991], [2.544, 10.767, 4.111], [3.834, 2.473, 3.428], [3.72, 3.659, 5.61], [3.315, 10.426, 7.299], [4.164, 8.299, 8.55], [0.474, 10.118, 0.18], [5.154, 6.613, 2.103], [3.569, 8.552, 4.626], [0.999, 7.04, 10.678], [5.954, 10.403, 9.372], [2.688, 6.399, 6.611]]}}, "run_times": ["melt and quench on the learned potential PET-MAD-S 1.6 (with VASP's single points, to correct its pressure), 6 runs (98 to 101 atoms): 6,258 to 6,778 s each on 4 vCPUs (AMD EPYC).", "r²SCAN+rVV10 relaxation in VASP, 6 runs (98 to 101 atoms): 233 to 662 s each on 16 vCPUs (AMD EPYC, Intel Xeon).", "r²SCAN response to a field in VASP, 4 runs (98 to 101 atoms): 668 to 1,296 s each on 16 vCPUs (AMD EPYC, Intel Xeon).", "r²SCAN+rVV10 force constants in VASP, 4 runs (98 to 101 atoms): 380 to 764 s each on 16 vCPUs (AMD EPYC, Intel Xeon).", "r²SCAN+rVV10 elastic constants in VASP, 6 runs (98 to 101 atoms): 618 to 1,226 s each on 16 vCPUs (AMD EPYC, Intel Xeon).", "HSE06 levels in VASP, 4 runs (98 to 101 atoms): 155 to 262 s each on 16 vCPUs (AMD EPYC).", "r²SCAN optical spectrum in VASP, 4 runs (98 to 101 atoms): 501 to 914 s each on 16 vCPUs (AMD EPYC, Intel Xeon)."]}